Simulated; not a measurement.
{"formula": "FeSb2S4", "space_group": "Pnma", "property": "relaxed structure and ground state", "method": {"name": "revPBE+D3", "program": "dft", "in_general": "The crystal is relaxed with density functional theory in a plane-wave PAW code, using revPBE+D3, with spin. That is revPBE, a GGA functional, with the D3(BJ) correction for dispersion forces. DFT starts from a learned potential's guess (PET-MAD or PET-OMat) where that lies near the starting structure, and from the starting structure too where the guess goes far. A few collinear magnetic orders are tried wherever a moment survives, and the relaxation keeps the starting symmetry unless such an order lowers it. All this is at 0 K, for perfectly ordered crystals, without zero-point energy, spin–orbit coupling or a Hubbard U.", "caveats": ["The ground state's runs didn't search the filling of the open d or f shell, so a state of lower energy, perhaps with a gap, may have been missed."]}, "caution": "Some of these results are doubtful; see the notes after them.", "structure": {"cell": {"a": 11.088, "b": 3.74, "c": 13.437}, "sites": [["Fe", "4c", 0.1915, 0.25, 0.1757], ["Sb", "4c", 0.0369, 0.25, 0.6021], ["Sb", "4c", 0.362, 0.25, 0.4271], ["S", "4c", 0.0818, 0.25, 0.3176], ["S", "4c", 0.1967, 0.25, 0.7315], ["S", "4c", 0.2733, 0.25, 0.0126], ["S", "4c", 0.4552, 0.25, 0.5998]], "relaxed_in": "revPBE+D3", "starting_structure": "a measured one from the Crystallography Open Database", "before_relaxation": {"space_group": "Pnma", "cell": {"a": 11.401, "b": 3.758, "c": 14.148}, "sites": [["Fe", "4c", 0.1834, 0.25, 0.1652], ["Sb", "4c", 0.0388, 0.25, 0.6145], ["Sb", "4c", 0.3554, 0.25, 0.4371], ["S", "4c", 0.078, 0.25, 0.3158], ["S", "4c", 0.1955, 0.25, 0.7298], ["S", "4c", 0.2764, 0.25, 0.0055], ["S", "4c", 0.4506, 0.25, 0.5954]]}}, "values": {"volume_Å3_per_atom": 19.9, "density_g_per_cm3": 5.1, "formation_energy_eV_per_atom": -0.386, "band_gap_eV": 0.08, "least_direct_gap_eV": 0.18, "magnetic_order": "antiferromagnetic", "net_spin_moment_μB_per_formula_unit": 0.0, "largest_atomic_spin_moment_μB": 2.91}, "measured": ["Measured at an unlisted temperature: a = 11.401 Å, b = 3.758 Å and c = 14.148 Å (Lemoine et al., Acta Crystallographica C, 1991; COD 9011372). The relaxed volume is 8.1% smaller. In the measured cell, the relaxed fractional coordinates put every atom within 0.18 Å of its measured place."], "notes_on_the_results": {"notes": ["Relaxed FeSb₂S₄: space group Pnma, 28 atoms in the primitive cell, 19.90 Å³ per atom, 5.10 g/cm³", "Neighbours: Fe has 6 S (1 at 2.26, 3 at 2.37 and 2 at 2.68 Å) [FeS₆ octahedron, uneven bonds, angles 83 to 104°]. Sb1 has 6 S (3 at 2.48 to 2.53 and 3 at 3.06 to 3.30 Å) [SbS₃ trigonal pyramid; 1 more S at 3.85 Å]. Sb2 has 7 S (5 at 2.54 to 2.78 and 2 at 3.29 Å) [1 more S at 3.44 Å]. S1 has 1 Fe at 2.26 Å and 2 Sb at 2.53 Å. S2 has 2 Fe at 2.37 Å and 3 Sb (1 at 2.48 and 2 at 3.29 Å). S3 has 1 Fe at 2.37 Å and 5 Sb (2 at 2.66, 2 at 3.06 and 1 at 3.30 Å). S4 has 3 Sb (1 at 2.54 and 2 at 2.78 Å) and 2 Fe at 2.68 Å. The shortest Sb–Sb distance is 3.42 Å, Fe–Sb 3.68 Å and Fe–Fe 3.74 Å.", "Formation energy: −0.386 eV per atom, from ferromagnetic bcc Fe (space group Im-3m), rhombohedral Sb (space group R-3m) and orthorhombic S₈ (space group Fddd).", "D3's coefficients for Fe aren't steady in this crystal. As its lengths go from 85% to 102%, their change moves D3's energy by 95 meV per atom, by the program s-dftd3. In our tests of HSE06+D3, crystals in which it moved by over 8 meV per atom typically came out 2% larger in volume than in r²SCAN+rVV10, and others 3% smaller. So this cell and its energy may be false.", "Magnetism: antiferromagnetic, with no net moment. Spins are opposed in all of the Fe–Fe pairs at 3.74 Å. The moments within atomic spheres, whose radii are about 0.4 of each atom's shortest bond and so grow with it, are Fe ±2.91, S1 ±0.03 μB.", "This is the lowest state found from 11 collinear starts. On the structure relaxed from parallel spins, rougher runs with fewer k-points give the states these energies in meV per Fe, by the share of Fe–Fe pairs that are opposed: this order (all at 3.74 Å, all at 5.95 Å and half at 6.49 Å), −89; all at 3.74 Å, half at 5.95 Å and half at 6.49 Å, −85; all at 3.74 Å, none at 5.95 Å and half at 6.49 Å, −83; none at 3.74 Å, none at 5.95 Å and all at 6.49 Å, −43; parallel, 0. With each relaxed and with the full k-points, this state lies 108 meV per Fe below parallel spins. The list leaves out further states, from −39 up.", "This order shifts atoms by up to 0.02 Å, which is averaged out in the structure above. Before that averaging, Fe has 6 S (4 at 2.26 to 2.37 and 2 at 2.66 to 2.70 Å).", "Band gap (revPBE+D3): 0.08 eV, indirect. The least direct gap is 0.18 eV. That is in the zone of the magnetic cell, which is twice as large as the crystal's primitive cell and folds its bands."], "on_the_method": {"caveats": ["D3's coefficients for Fe aren't steady in this crystal. As its lengths go from 85% to 102%, their change moves D3's energy by 95 meV per atom, by the program s-dftd3. In our tests of HSE06+D3, crystals in which it moved by over 8 meV per atom typically came out 2% larger in volume than in r²SCAN+rVV10, and others 3% smaller. So this cell and its energy may be false.", "D3's coefficients change steeply with this crystal's size, which may have given it a false cell, energy, modulus or magnetic order."]}}, "run_times": {"this_calculation": ["The learned potential PET-OMat, first guess at the structure, which DFT may not use (28 atoms): 8 s on 4 vCPUs (Intel Xeon).", "revPBE+D3 single point, 2 runs (28 atoms): 13 s (56 k-points, light settings) and 30 s (20 k-points, spin-polarised) on 4 vCPUs (AMD EPYC).", "revPBE+D3 single point, 16 runs (spin-polarised): from 12 s (28 atoms, 56 k-points, light settings) to 4.0 min (28 atoms, 168 k-points) on 16 vCPUs, summing to 11 min.", "revPBE+D3 relaxation, 4 runs: from 31 s (28 atoms, 84 k-points, 10 steps) to 81 s (56 atoms, 24 k-points, spin-polarised, 9 steps) on 16 vCPUs (AMD EPYC), summing to 3.6 min.", "revPBE+D3 single point with band energies, 3 runs (56 atoms, 45 k-points, spin-polarised): from 35 s (bands at 10 k-points) to 2.0 min (bands at 75 k-points) on 16 vCPUs (AMD EPYC), summing to 3.4 min.", "s-dftd3, D3 dispersion energies at several volumes (28 atoms): 1 s on 4 vCPUs (Intel Xeon).", "Together these used 4.9 vCPU-hours."]}}